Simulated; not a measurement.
{"title": "A matched pair for the selective deposition of Ru: Ru(EtCp)(NC₄H₄), with no inhibitor, on TaN(100) and on SiO₂", "precursor": "Ru(EtCp)(NC₄H₄) [(ethylcyclopentadienyl)(pyrrolyl)ruthenium]", "co-reactant": "H₂ [hydrogen]", "series": ["Selective deposition: Ru(EtCp)(NC₄H₄) [(ethylcyclopentadienyl)(pyrrolyl)ruthenium], with no inhibitor, on two surfaces. The first is each member in turn, and the second is amorphous SiO₂ with 4.1 OH per nm²", "Selective deposition: each precursor, with no inhibitor, on two surfaces. The first is bare cubic TaN(100), distorted, and the second is amorphous SiO₂ with 4.1 OH per nm²"], "method": "Plane-wave PAW DFT, on periodic slabs. Learned potentials quenched any glass and proposed the poses and paths, and r²SCAN+rVV10 refined the lowest, so it gives the structures, bond lengths and charges. The other functionals' energies are single points on those structures, with hybrids only where the slab has a gap. A lower pose or path may exist, and only a few sorts of first reaction were searched.", "known_errors": "Such calculations failed our test of whether they predict a measured selectivity. A kinetic rule, which we fixed beforehand, turned their energies into a call of growth on one surface, on the other, or with no selectivity. It was right for 22 of 50 published cases (44%), where always saying “no selectivity” is right for 25. Of the 25 selective cases it got 6 and had 3 backwards, and it called 9 of the other 25 selective. Where all the functionals agreed it was right for 19 of 38. On 24 further cases it got 11, as does that same guess. This tests the slabs, the energies and that rule together, and says nothing of any one energy's accuracy. The simpler comparisons of rates that are given here weren't tested themselves, and neither they nor the methods' agreement should be read as a forecast of whether or where a film grows. Each surface is one small, ideal patch, which is taken to stay as it is. A rate is that of the most reactive site that was found, however scarce, so a face with few such sites can seem as reactive as one with many. Steps, grain boundaries, dirt, later reactions, the precursor's decomposition in the gas and the growth of nuclei are left out, so a ratio of first steps' rates isn't a film's selectivity. This method's transition states missed our check against measurements: r²SCAN+rVV10 put 18 of 19, mostly of small molecules on silicon and metals, lower against the gas than experiments do, and was off by 0.38 eV on average (76% of their mean size, or 3.7 decades in a rate at 250 °C), and rev-vdW-DF2 by 0.30 eV (59%). A second check judged r²SCAN+rVV10's mean errors by pass marks that we fixed beforehand. Its measurements are mostly of small molecules, and its desorptions mostly of weakly bound ones, near 200 K. The 55 free-energy barriers to desorption from metals were 22% off, mostly too high, which passes, but is no better than guessing one value for all (rev-vdW-DF2 was 30% off, mostly too low, and misses). Without Au and Ag r²SCAN+rVV10's error is 32%, which would miss. The 31 on bare oxides and graphite were 18% off, which passes (rev-vdW-DF2 was 29% off, and misses). The 20 prefactors of desorption were 1.5 decades off, mostly too high, which only just passes, but is no better than guessing one value for all. The 16 free-energy barriers to a first reaction on metals were 26% off, mostly too low, which misses (rev-vdW-DF2 was 26% off, mostly too low, and misses). The 14 free-energy barriers to a layer's decomposition on metals were 51% off, mostly too high, which misses, and is no better than guessing one value for all (rev-vdW-DF2 was 50% off, and misses). The worst was four times too high, in a perfect layer that left its fragments no free site, and 3 more layers gave no value. The 10 chances that a precursor reacts at a collision were 4.2 decades off, too high in 8, which misses, and is no better than guessing one value for all (rev-vdW-DF2 was 4.0 decades off, too high in 8, and misses). About half of those references are our estimates from the dose that saturates a face, whereas the calculation is for its best site. The 12 chances that H₂ or CH₄ reacts at a collision with a metal were 1.6 decades off, too high in 12, which passes (rev-vdW-DF2 was 1.0 decades off, too high in 10, and passes). The 43 full layers' densities were 27% off, which misses. On metals the outcome was right for 42 of 43 molecules that react on heating, and 18 of 27 that leave whole, which misses. Another 5 of its slowest cases hadn't ended. No rate was checked for a precursor of Mo, Ru or Hf, on a native oxide, or for any precursor on a layer. The TaN(100) slab isn't in its lowest form. The values here count from the slab as it was prepared, unless they say otherwise. We didn't test whether a state has taken a lower form. Our TaN(100) has only three planes, which may be too few. The SiO₂ slab isn't in its lowest form. The values here count from the slab as it was prepared, unless they say otherwise.", "definitions": "Energies are electronic ones, in eV, with no zero-point term. A binding energy, a top and a reaction energy count from the surface and the molecule apart, and are negative where they lie lower. A reaction's top is its highest saddle, or what stands in for one, and its products may lie higher still. Its barrier is that top above the whole molecule's bound state, as it's given. No barrier was searched between that state and the gas or a path's start, so the desorption barrier is taken as the binding's size. A reaction's values are those of the site where its path was followed, and its product may lie lower at another. A table of the fastest reaction's rates takes each method's own fastest at each temperature. A star marks what is bound to the surface, and ·H a molecule or ligand that has taken up a hydrogen.", "rates": {"about": "Rates are by transition-state theory, from each named method's energies on r²SCAN+rVV10's structures, with a value for each temperature. The spread is the range of the methods' logarithms. rev-vdW-DF2 and optB88-vdW are close kin, so their agreement shows little. Gases are ideal, with their translation, rigid rotation, symmetry number and spin. Calculated vibrations are r²SCAN+rVV10's harmonic ones, of the whole molecule and of the surface's light atoms that it engages. A small imaginary one counts as real, and any under 50 cm⁻¹ is raised to that. Estimated vibrations come from a rule of ours, which turns a gas's rigid motions into soft vibrations and is fitted to calculated ones, so their prefactors are only typical ones. On 919 calculated states, most of them outside that fit, it misses the free energy's thermal part by 12% on average (about 13-fold in a rate at 280 °C), and by far more with bulky ligands, so it's shifted to match a like calculated state where there is one. Where H₂ meets a precursor's fragment, the estimate for a top or an added product is instead the median of the like calculated ones, which misses those by 7% on average. Every site is taken to cover 0.2 nm², to match the calculated one, to ignore its neighbours and to trap each molecule that strikes it while it's empty. Desorption follows from that by detailed balance. “At once” marks a constant over kT/h, about 10¹³ s⁻¹, where this theory fails and no spread is given. A reaction's rate is how fast an unreacted site is converted for good, if that were its only reaction. A product can fall back until its by-product leaves, or until a further step uses it up, which is assumed to take a second. Only the time that a site spends unreacted is counted, so a rate can exceed that step's. An H atom that splits off an arriving molecule on a metal is assumed not to return. The rate includes the wait for a molecule, so it can't exceed the collisions, and methods that all reach that limit may still differ on the barrier. Tunnelling, other conformers and a weakly bound molecule's free gliding are left out, so the spread isn't the whole error. These are single steps on an ideal face, and not rates of growth.", "celsius": [150, 250, 350], "pressures_Pa": {"precursor": 10, "co-reactant": 100}}, "surfaces": {"TaN(100)": {"is": "bare cubic TaN(100), distorted", "note": "Real cubic TaN has vacancies. This perfect, thin slab distorts, which lifts one top N in four and lowers the energy by about 0.17 eV for each top Ta. That pattern is this cell's, not a measured one, and an adsorbate can change it.", "work_function_eV": {"r²SCAN+rVV10": 3.34}}, "SiO₂": {"is": "amorphous SiO₂ with 4.1 OH per nm²", "note": "This is one patch of 1.5 nm² of one glass, whose sites differ from each other and from other patches'. It has strained small rings, and hollows about 5 Å deep.", "slab's_band_edges_from_the_vacuum_eV": {"r²SCAN+rVV10": {"highest_filled": -8.15, "lowest_empty": -1.93}, "HSE06-D3(BJ)": {"highest_filled": -9.09, "lowest_empty": -1.75}}}}, "precursor_on_the_clean_surfaces": {"TaN(100)": {"cell": "1.54 nm², 96 atoms before the gas, 3×3 k-points and 510 eV", "doubts": ["Some of these results are doubtful; see the notes after them."], "whole_molecule": {"held_by": "1 bond between its N and the face's Ta and 1 bond between its Ru and the face's N", "shortest_distances_Å": {"its N to the face's Ta": 2.24, "its Ru to the face's N": 2.07}, "its_most_stretched_bond": "Ru–C, by 93%", "bader_charge_of_the_bound_molecule_e": -0.6, "binding_energy_eV": {"r²SCAN+rVV10": -3.3, "rev-vdW-DF2": -2.93, "optB88-vdW": -3.16, "spread": "0.37 eV (11%)"}, "vibrations": "calculated", "desorption": {"log10_prefactor_per_second_at_250_C": 18.1, "log10_rate_constant_per_second": {"r²SCAN+rVV10": [-20.1, -12.7, -7.8], "rev-vdW-DF2": [-15.6, -9.2, -4.8], "optB88-vdW": [-18.3, -11.3, -6.6], "spread": [4.5, 3.5, 3.0]}}}, "fastest_reaction_by_r²SCAN+rVV10_at_250_C": {"equation": "Ru(EtCp)(NC₄H₄) → Ru(EtCp)* + NC₄H₄*", "doubts": ["Some of these results are doubtful; see the notes after them."], "sort": "scission of its Ru–NC₄H₄ bond", "lengths_at_its_top_Å": {"Ru–N, parting": 2.72, "Ru–C, parting": 3.7}, "bader_charge_of_the_gas's_atoms_at_its_end_e": -1.04, "barrier_eV": {"rev-vdW-DF2": 0.39, "optB88-vdW": 0.38}, "reaction_energy_eV": {"r²SCAN+rVV10": -3.65, "rev-vdW-DF2": -3.23, "optB88-vdW": -3.5, "spread": "0.42 eV (12%)"}, "vibrations": "calculated", "log10_prefactor_per_second_at_250_C": 12.9, "notes_on_the_results": {"doubts": ["By r²SCAN+rVV10 at 250 °C its product mostly falls back, so its rate rests on the assumed further step, and would be higher if that is quicker.", "One of its bonds parts where no saddle was located, so its saddle is that of another stage."]}}, "log10_rate_of_the_fastest_reaction_per_site_per_second": {"r²SCAN+rVV10": [3.9, 3.3, 2.8], "rev-vdW-DF2": [3.5, 2.9, 2.4], "optB88-vdW": [3.9, 3.3, 2.8], "spread": [0.4, 0.4, 0.4]}, "other_reactions": [{"equation": "Ru(EtCp)(NC₄H₄) → Ru(NC₄H₄)* + EtCp*", "doubts": ["Some of these results are doubtful; see the notes after them."], "r²SCAN+rVV10": {"reaction_energy_eV": -2.77}, "notes_on_the_results": {"doubts": ["At 250 °C its product mostly falls back.", "On its path the molecule comes near its periodic image, so the values include that contact.", "Its reaction energy is that of a lower form of the product, to which no way was calculated."]}}], "notes_on_the_results": {"doubts": ["The bound molecule has a bond far longer than in the gas (Ru–C, by 93%), so it's only loosely called whole. Its binding, and the barriers that count from it, are those of a molecule that has already opened or partly come apart.", "The single point of the bound molecule has a force of 0.17 eV/Å, where the run that made its structure had 0.02. That run had no spin, and the single point has moments."]}}, "SiO₂": {"cell": "1.45 nm², 101 atoms before the gas, 1×1 k-points and 540 eV", "whole_molecule": {"held_by": "2 hydrogen bonds between its N and the face's H", "shortest_distances_Å": {"its N to the face's H": 1.61}, "bader_charge_of_the_bound_molecule_e": 0.1, "binding_energy_eV": {"r²SCAN+rVV10": -1.49, "rev-vdW-DF2": -1.44, "optB88-vdW": -1.76, "HSE06-D3(BJ)": -1.63, "ωB97M-V": -1.49, "spread": "0.32 eV (21%)"}, "vibrations": "calculated", "desorption": {"log10_prefactor_per_second_at_250_C": 18.8, "log10_rate_constant_per_second": {"r²SCAN+rVV10": [2.0, 5.2, 7.4], "rev-vdW-DF2": [2.6, 5.7, 7.8], "optB88-vdW": [-1.1, 2.7, 5.3], "HSE06-D3(BJ)": [0.4, 3.9, 6.3], "ωB97M-V": [2.0, 5.3, 7.4], "spread": [3.7, 3.0, 2.5]}}}, "fastest_reaction_by_r²SCAN+rVV10_at_250_C": {"equation": "O–H* + Ru(EtCp)(NC₄H₄) → O–Ru(EtCp)* + pyrrole", "doubts": ["Its rate, and any one energy for its whole equation, let the by-product leave as the product takes its settled form, which has more bonds to the face. No barrier to that was searched for, so the rate is an upper limit."], "sort": "exchange of its NC₄H₄ with the face's O–H", "lengths_at_its_top_Å": {"O–H, parting": 1.65, "H–N, forming": 1.05, "Ru–O, forming": 2.64}, "barrier_eV": {"r²SCAN+rVV10": 1.04, "rev-vdW-DF2": 1.03, "optB88-vdW": 0.98, "HSE06-D3(BJ)": 1.23, "ωB97M-V": 1.16, "spread": "0.25 eV (24%)"}, "reaction_energy_with_the_by_product_in_the_gas_eV": {"r²SCAN+rVV10": 0.42, "rev-vdW-DF2": 0.45, "optB88-vdW": 0.11, "HSE06-D3(BJ)": 0.37, "ωB97M-V": 0.42, "spread": "0.34 eV (81%)"}, "vibrations": "calculated", "log10_prefactor_per_second_at_250_C": 12.6, "notes_on_the_results": {"doubts": ["A path with a saddle 0.73 eV lower was passed over, for its poorer product or its other stages."]}}, "log10_rate_of_the_fastest_reaction_per_site_per_second": {"r²SCAN+rVV10": [-3.6, -0.5, 0.1], "rev-vdW-DF2": [-3.3, -0.7, -0.1], "optB88-vdW": [-3.1, 1.0, 2.6], "HSE06-D3(BJ)": [-4.6, -0.4, 0.3], "ωB97M-V": [-3.5, -0.5, -0.2], "spread": [1.5, 1.7, 2.8]}, "other_reactions": [{"equation": "O–H* + Ru(EtCp)(NC₄H₄) → O–Ru(NC₄H₄)* + EtCpH", "doubts": ["Its rate, and any one energy for its whole equation, let the by-product leave as the product takes its settled form, which has more bonds to the face. No barrier to that was searched for, so the rate is an upper limit.", "Some of these results are doubtful; see the notes after them."], "r²SCAN+rVV10": {"reaction_energy_with_the_by_product_in_the_gas_eV": 1.74}, "notes_on_the_results": {"doubts": ["Another proposed path, which might be lower, came to nothing in DFT."]}}]}}, "co_reactant_on_the_clean_surface": {"TaN(100)": {"cell": "1.54 nm², 96 atoms before the gas, 3×3 k-points and 510 eV", "doubts": ["Some of these results are doubtful; see the notes after them."], "whole_molecule": {"held_by": "no bond or hydrogen bond, going by distances", "shortest_distances_Å": {"its H to the face's Ta": 2.24}, "bader_charge_of_the_bound_molecule_e": 0.0, "binding_energy_eV": {"r²SCAN+rVV10": -0.19, "rev-vdW-DF2": -0.08, "optB88-vdW": -0.08, "spread": "0.11 eV (58%)"}, "vibrations": "calculated", "desorption": {"log10_rate_constant_per_second": {"r²SCAN+rVV10": ["at once", "at once", "at once"], "rev-vdW-DF2": ["at once", "at once", "at once"], "optB88-vdW": ["at once", "at once", "at once"]}}}, "fastest_reaction_by_r²SCAN+rVV10_at_250_C": {"equation": "H₂ → H* + H*, on the face's metal atoms", "doubts": ["Some of these results are doubtful; see the notes after them."], "sort": "scission of its H–H bond on the face's metal atoms", "lengths_at_its_top_Å": {"H–H, parting": 1.07}, "bader_charge_of_the_gas's_atoms_at_its_end_e": -0.92, "barrier_eV": {"rev-vdW-DF2": 0.38, "optB88-vdW": 0.4}, "top_eV": {"r²SCAN+rVV10": 0.13, "rev-vdW-DF2": 0.3, "optB88-vdW": 0.32, "spread": "0.19 eV (146%)"}, "reaction_energy_eV": {"r²SCAN+rVV10": -1.17, "rev-vdW-DF2": -0.83, "optB88-vdW": -0.94, "spread": "0.34 eV (29%)"}, "vibrations": "calculated", "log10_prefactor_per_second_at_250_C": 12.2, "notes_on_the_results": {"doubts": ["By r²SCAN+rVV10 at 250 °C its H could return within a second, so its rate holds only if that H is carried off."]}}, "log10_rate_of_the_fastest_reaction_per_site_per_second": {"r²SCAN+rVV10": [2.4, 2.7, 2.9], "rev-vdW-DF2": [0.4, 1.1, 1.5], "optB88-vdW": [0.2, 0.9, 1.4], "spread": [2.2, 1.8, 1.5]}, "other_reactions": [{"equation": "H₂ → H* + H*, with one H going to the face's N", "r²SCAN+rVV10": {"top_eV": 0.4, "reaction_energy_eV": -0.54}, "notes_on_the_results": {"doubts": ["At 250 °C its product mostly falls back."]}}], "notes_on_the_results": {"doubts": ["The single point of the bound molecule has a force of 0.13 eV/Å, where the run that made its structure had 0.02. That run had no spin, and the single point has moments."]}}}, "comparison": {"about": "These are calculated steps on ideal slabs, and no forecast of whether or where a film grows, even where the methods agree. A rule that we built on such steps called 22 of 50 published cases of selective deposition rightly (44%), where always saying “no selectivity” gets 25. What follows comes from the same states as the rates above. The precursor's uptake is how often an empty site gains it for at least a second. Where the bound molecule stays that long, every collision is assumed to count, less any that a calculated saddle before that state turns back. Otherwise it's the collisions times the chance of its likeliest reaction that leaves its central atom there. It has a range where a product can fall back or carry that atom off, or where the whole molecule, if it ignored its neighbours, would fill most sites but leaves within a second, as the further step that uses that state up takes a second or no time. Where r²SCAN+rVV10 has a by-product leave within that second, its calculated exit is the further step, and gives no range.", "log10_of_the_precursor's_uptake_on_TaN(100)_over_that_on_SiO₂": {"r²SCAN+rVV10": ["0.0 to 5.6", 4.6, 4.0], "rev-vdW-DF2": ["0.0 to 5.9", 4.8, 4.2], "optB88-vdW": [0.0, "0.0 to 1.6", 1.5], "spread": [5.9, 4.8, 2.7]}, "at_250_C": "By r²SCAN+rVV10, on TaN(100) the precursor binds by 3.3 eV and stays, and is assumed to be taken up at every collision, which is an upper limit, as any barrier on its way in is left out. On TaN(100) its bound state already has a bond far longer than in the gas, and so is partly reacted. On SiO₂ the precursor is taken up by reacting (O–H* + Ru(EtCp)(NC₄H₄) → O–Ru(EtCp)* + pyrrole), at about 10^0 s⁻¹. On SiO₂ part of that reaction's way has no calculated top, so the rate may be too high. On SiO₂ that reaction may have an easier way than the one that is given, so the rate may be too low. Its calculated uptake is at least tenfold faster on TaN(100) by r²SCAN+rVV10 and rev-vdW-DF2, but left undecided between the two by optB88-vdW. It's over 1 s⁻¹ on both by optB88-vdW."}, "run_times": {"about": "Measured hours of all the calculations that this pair draws on, most of which other records share. A card is a GPU.", "programs": ["dft", "dft", "PET-MAD-S 1.6.0", "dft-python", "simple-dftd3 1.7"], "r²SCAN+rVV10": {"core_hours": 2758.12}, "rev-vdW-DF2": {"core_hours": 170.34}, "optB88-vdW": {"core_hours": 130.13}, "HSE06-D3(BJ)": {"core_hours": 53.7}, "ωB97M-V": {"core_hours": 298.14, "card_hours": 0.01}, "searches, and other runs": {"core_hours": 607.38, "card_hours": 0.16}}}